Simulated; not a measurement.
{"formula": "LaAlO3", "space_group": "Cmcm", "property": "elastic stiffness", "method": {"name": "r²SCAN, from the stresses under strains of about 1% with the atoms relaxed, at 0 K", "program": "dft", "known_error": "In our tests of r²SCAN on semiconductors and insulators without moments, the bulk modulus was typically 6% from the measured one (167 crystals), and the shear modulus 4%, mostly too high (57)."}, "notes": ["The constants are the independent ones, in Voigt's notation, with x along a and y in the plane of a and b.", "The first three moduli are a polycrystal's, as Hill's means of Reuss's and Voigt's bounds, and they give the sound speeds and the Debye temperature. The hydrostatic bulk modulus is a single crystal's, in the limit of zero pressure. The minimum conductivity is Cahill's estimate of what vibrations alone would carry in the same solid fully disordered, at high temperature, and isn't the crystal's.", "An elastically stable crystal can still have unstable vibrations.", "The remaining notes are on the crystal's structure and ground state.", "The gap in r²SCAN is typically 20 to 30% too narrow, by our tests."], "structure": {"cell": {"a": 12.304, "b": 7.095, "c": 10.177}, "sites": [["La", "4a", 0, 0, 0], ["La", "8e", 0.3292, 0, 0], ["Al", "4c", 0, 0.406, 0.25], ["Al", "8g", 0.1289, 0.7944, 0.25], ["O", "4c", 0, 0.9042, 0.25], ["O", "8f", 0, 0.3118, 0.0911], ["O", "8g", 0.1191, 0.5458, 0.25], ["O", "16h", 0.1773, 0.1565, 0.5936]], "relaxed_in": "r²SCAN", "starting_structure": "a calculated one from the Alexandria database"}, "values": {"bulk_modulus_GPa": 120, "shear_modulus_GPa": 59.1, "young_modulus_GPa": 152, "poisson_ratio": 0.29, "elastically_stable": true, "elastic_constants_GPa": {"C11": 170, "C12": 65.0, "C13": 101, "C22": 176, "C23": 102, "C33": 225, "C44": 81.5, "C55": 76.5, "C66": 46.8}, "density_g_per_cm3": 4.8, "hydrostatic_bulk_modulus_GPa": 117, "bulk_modulus_bounds_GPa": [117, 123], "shear_modulus_bounds_GPa": [57.1, 61.2], "universal_anisotropy_index": 0.41, "bulk_over_shear_modulus": 2.03, "young_moduli_along_x_y_z_GPa": [122, 127, 138], "linear_compressibilities_along_x_y_z_per_TPa": [3.85, 3.65, 1.07], "longitudinal_sound_speed_km_per_s": 6.43, "transverse_sound_speed_km_per_s": 3.51, "mean_sound_speed_km_per_s": 3.92, "debye_temperature_K": 475, "minimum_lattice_thermal_conductivity_W_per_m_K": 1.2}, "measured": ["Measured on LaAlO3 (R-3c): bulk modulus 195.8 GPa (average of Carpenter et al.'s measured elastic constants).", "Measured on LaAlO3 (R-3c): bulk modulus 190 GPa.", "Measured on LaAlO3 (perovskite, R-3c): density 6.532 g/cm³ (from unit-cell volume)."], "ground_state": {"method": "r²SCAN", "program": "dft", "energy_above_hull_meV_per_atom": 50, "magnetic_order": "none"}, "notes_on_the_results": {"notes": ["The remaining notes are on the crystal's structure and ground state.", "The crystal lies 50 meV per atom above another structure of this formula, a measured one (COD 1521190) in space group R-3c."]}, "run_times": {"this_property": ["r²SCAN relaxation in a fixed cell for the elastic constants, 7 runs (30 atoms, 48 k-points): from 11 s (2 steps) to 30 s (5 steps) on 16 vCPUs, summing to 2.6 min."]}}